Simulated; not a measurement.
{"formula": "SrGa2Si2O8", "space_group": "C2/c", "property": "Bader charges", "method": {"name": "r²SCAN, with Bader's analysis of the density", "program": "our DFT code", "known_error": "In our tests on over 100 crystals, our DFT code's and VASP's mean charges of an element differed by 0.01 e in the median, and by about 0.3 e at most, in perchlorates, where our DFT code's match a calculation with all the electrons."}, "notes": ["A Bader charge is not an oxidation state: in a salt it's usually smaller, and in an alloy it also counts how the atoms share the space.", "Our own script averages the atoms' charges, and gives any maximum of the density on a bond between two like atoms of a non-metal or metalloid to those atoms.", "The remaining notes are on the crystal's structure and ground state.", "A real form can lie above another if it is made at high pressure or temperature. DFT can also misrank two forms, as r²SCAN puts rutile above anatase, and hcp Co above bcc.", "The gap in r²SCAN is typically 20 to 30% too narrow, by our tests."], "caution": "The crystal's structure or ground state is in some doubt; see the notes after the results.", "values": {"mean_charges_e": {"Sr": 1.71, "Ga": 2.01, "Si": 3.32, "O": -1.55}, "mean_basin_volumes_Å3": {"Sr": 18.2, "Ga": 9.0, "Si": 2.8, "O": 17.6}}, "structure": {"cell": {"a": 13.253, "b": 13.169, "c": 8.504, "beta": 99.93}, "sites": [["Sr", "8f", 0.1842, 0.2463, 0.1993], ["Ga", "8f", 0.0799, 0.3735, 0.5242], ["Ga", "8f", 0.1301, 0.0713, 0.8804], ["Si", "8f", 0.0792, 0.1396, 0.508], ["Si", "8f", 0.1444, 0.4215, 0.9021], ["O", "8f", 0.0439, 0.1339, 0.9973], ["O", "8f", 0.059, 0.3743, 0.9977], ["O", "8f", 0.1076, 0.2503, 0.4405], ["O", "8f", 0.1189, 0.0647, 0.3795], ["O", "8f", 0.1356, 0.4568, 0.392], ["O", "8f", 0.1414, 0.1267, 0.6884], ["O", "8f", 0.1474, 0.3712, 0.729], ["O", "8f", 0.2503, 0.3751, 0.0061]], "relaxed_in": "r²SCAN", "starting_structure": "a measured one from the Crystallography Open Database"}, "ground_state": {"method": "r²SCAN", "program": "our DFT code", "energy_above_hull_meV_per_atom": 19, "magnetic_order": "none"}, "notes_on_the_results": {"notes": ["The remaining notes are on the crystal's structure and ground state.", "The crystal lies 19 meV per atom above another structure of this formula, one from the Materials Project in space group P2_1/c."]}, "run_times": {"this_property": ["Our DFT code, r²SCAN single point with Bader charges (52 atoms, 60 k-points): 44 s on 16 vCPUs (AMD EPYC)."]}}